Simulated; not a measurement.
{"formula": "LiCuF3", "space_group": "Cc", "property": "effective masses", "method": {"name": "r²SCAN without spin–orbit coupling or phonons, as the bare bands' conductivity masses, averaged over each edge's carriers at 300 K", "program": "The DFT code and BoltzTraP2 26.3.1"}, "notes": ["A carrier's mass is the harmonic mean over directions.", "The distance to the next band is the least at one k-point, among the states within 0.1 eV of the edge.", "The moments are held in their order, which a real crystal may have lost at 300 K. Another order, even of nearly the same energy, can halve or double a heavy mass.", "The remaining notes are on the crystal's structure and ground state.", "r²SCAN can choose the wrong magnetic order, or give one to a crystal that really has none."], "caution": "Some of these results are doubtful; see the notes after them.", "structure": {"cell": {"a": 8.845, "b": 5.041, "c": 5.779, "beta": 126.29}, "sites": [["Li", "4a", 0, 0.2365, 0], ["Cu", "4a", 0.195, 0.2547, 0.6091], ["F", "4a", 0.1046, 0.0344, 0.8484], ["F", "4a", 0.2573, 0.4217, 0.3088], ["F", "4a", 0.4433, 0.0941, 0.8433]], "relaxed_in": "r²SCAN", "starting_structure": "a calculated one from the Alexandria database"}, "values": {"electron_mass_mₑ": 16, "electron_masses_by_direction_mₑ": {"at 12° from the normal to the bc plane": 10, "at 12° from c": 19, "along b": 24}, "electron_density_of_states_mass_mₑ": 18, "effective_density_of_conduction_states_at_300_K_per_cm3": 1.9e+21, "distance_to_the_next_conduction_band_of_its_spin_eV": 0.0, "hole_mass_mₑ": 14, "hole_masses_by_direction_mₑ": {"at 9° from c": 8.9, "at 9° from the normal to the bc plane": 17, "along b": 20}, "hole_density_of_states_mass_mₑ": 16, "effective_density_of_valence_states_at_300_K_per_cm3": 1.5e+21, "distance_to_the_next_valence_band_of_its_spin_eV": 0.04}, "ground_state": {"method": "r²SCAN", "program": "dft", "energy_above_hull_meV_per_atom": 17, "magnetic_order": "antiferromagnetic"}, "notes_on_the_results": {"notes": ["The gap of these bands, 1.38 eV, is well under HSE06's, 4.69, but HSE06 can overstate the gaps of such compounds, so either may be the nearer.", "The magnetic cell is twice as large as the crystal's primitive cell. That folds the bands, so the next band can be the same one, brought from another wavevector.", "The remaining notes are on the crystal's structure and ground state.", "The crystal's relaxation began in space group R3c with 10 atoms in the primitive cell, and didn't keep that symmetry.", "Against the structure on which the magnetic orders were first compared, the lowest one's relaxation strains the crystal by up to 6.3% and shifts atoms by up to 0.17 Å.", "Without a U, the gap in r²SCAN of a compound with moments on an open d shell can be several times too narrow."], "on_the_method": {"known_error": "We have no test on magnets or on bands as narrow as its electrons' and holes', whose masses depend strongly on the functional, and whose real carriers often hop as small polarons."}}, "run_times": {"this_property": ["r²SCAN single point with band energies, 6 runs (20 atoms, 200 k-points, spin-polarised): from 27 s (bands at 2 k-points) to 1.9 min (bands at 320 k-points) on 16 vCPUs, summing to 6.9 min.", "BoltzTraP2, band interpolation and Boltzmann transport (20 atoms, 10 bands, 548 irreducible k-points): 11 s on 4 vCPUs (Intel Xeon).", "Together these used 1.8 vCPU-hours."]}}